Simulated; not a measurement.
{"formula": "MnGeP2", "space_group": "I-42d", "property": "relaxed structure and ground state", "method": {"name": "LDA", "program": "dft", "in_general": "The crystal is relaxed with density functional theory in a plane-wave PAW code, using LDA, the local density approximation, with spin. DFT starts from a learned potential's guess (PET-MAD or PET-OMat) where that lies near the starting structure, and from the starting structure too where the guess goes far. A few collinear magnetic orders are tried wherever a moment survives, and the relaxation keeps the starting symmetry unless such an order lowers it. All this is at 0 K, for perfectly ordered crystals, without zero-point energy, spin–orbit coupling, a Hubbard U or long-range dispersion forces.", "caveats": ["Its PAW files were made for PBE, and in tests two programs' LDA formation energies typically differed by 0.01 eV per atom, and by 0.02 in oxides."]}, "structure": {"cell": {"a": 5.227, "c": 10.215}, "sites": [["Mn", "4a", 0, 0, 0], ["Ge", "4b", 0, 0, 0.5], ["P", "8d", 0.2123, 0.25, 0.125]], "relaxed_in": "LDA", "starting_structure": "a calculated one from the Alexandria database", "before_relaxation": {"space_group": "I-42d", "cell": {"a": 5.5, "c": 10.689}, "sites": [["Mn", "4a", 0, 0, 0], ["Ge", "4b", 0, 0, 0.5], ["P", "8d", 0.2387, 0.25, 0.125]]}}, "values": {"volume_Å3_per_atom": 17.45, "density_g_per_cm3": 4.51, "formation_energy_eV_per_atom": 0.027, "band_gap_eV": 0.0, "magnetic_order": "none"}, "notes_on_the_results": {"notes": ["Relaxed MnGeP₂: space group I-42d, 8 atoms in the primitive cell, 17.45 Å³ per atom, 4.51 g/cm³", "Neighbours: Mn has 4 P at 2.14 Å [MnP₄ tetrahedron]. Ge has 4 P at 2.37 Å [GeP₄ tetrahedron, angles 107 to 115°]. P has 2 Mn at 2.14 Å (117° apart) and 2 Ge at 2.37 Å. The shortest Mn–Mn distance is 3.65 Å, Mn–Ge 3.65 Å and Ge–Ge 3.65 Å.", "Formation energy: 0.027 eV per atom, from α-Mn (space group I-43m), Ge (space group Fd-3m) and black P (space group Cmce; measured enthalpies usually start from red P or else from white P, which lies higher).", "Magnetism: no moments.", "No state is clearly lower than this one, of those found from 12 collinear starts.", "Band gap (LDA): none, so it is a metal. The density of states at the Fermi level, averaged over about 0.1 eV, is 0.93 per eV per atom."]}, "run_times": {"this_calculation": ["The learned potential PET-OMat, first guess at the structure, which DFT may not use (8 atoms): 13 s on 4 vCPUs (AMD EPYC).", "LDA single point, 13 runs: from 5 s (8 atoms, 245 k-points, spin-polarised, light settings) to 21 s (16 atoms, 100 k-points, spin-polarised, light settings) on 4 vCPUs, summing to 2.3 min.", "LDA single point, 6 runs (16 atoms, spin-polarised): from 8 s (128 k-points, light settings) to 27 s (300 k-points) on 16 vCPUs, summing to 92 s.", "LDA relaxation, 4 runs (8 atoms, 245 k-points, spin-polarised): from 18 s (8 steps) to 39 s (9 steps) on 4 vCPUs, summing to 1.9 min.", "LDA relaxation, 2 runs (8 atoms, 245 k-points, spin-polarised, 9 steps): 12 s each on 16 vCPUs (AMD EPYC).", "LDA single point with band energies (8 atoms, 400 k-points, bands at 153 k-points): 13 s on 4 vCPUs (AMD EPYC).", "Together these used 50 vCPU-minutes."]}}